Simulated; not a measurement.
{"formula": "Ca2Pd5Cu2In", "space_group": "P4/mbm", "property": "dilute substitutional solute", "of": {"solute": "Al"}, "method": {"name": "r²SCAN supercell, relaxed in a fixed cell and corrected for its strain", "program": "dft", "known_error": "In pure non-magnetic metals, plain r²SCAN missed 22 measured heats of solution by 0.13 eV on average and up to 0.5, 32 changes of volume by 0.6 Å³ and up to 3.8, with transition metals' the worst, and 18 bindings with a vacancy by 0.07 eV and up to 0.2, and all three heats at saturation were 0.3 to 0.7 eV too high; no compound was checked."}, "notes": ["One atom of Al took the place of one of Cu or In or Pd or Ca in a supercell of 60 atoms that repeats every 9.5 Å, and the atoms were relaxed in the fixed cell. Each of five unlike sites was calculated.", "An element's sites are numbered in the order in which the structure lists them."], "caution": "Some of these results are doubtful; see the notes after them.", "values": {"replaces": "Cu", "heat_of_solution_from_its_element_eV": -1.14, "chemical_potential_of_the_replaced_atom_for_that_heat_from_its_element_eV": -0.03, "heat_of_solution_at_saturation_eV": 0.37, "change_of_volume_Å3_per_solute_atom": 3.3}, "structure": {"cell": {"a": 9.48, "c": 3.837}, "sites": [["Ca", "4g", 0.1741, 0.6741, 0], ["Pd", "2c", 0, 0.5, 0.5], ["Pd", "8j", 0.0676, 0.2075, 0.5], ["Cu", "4g", 0.3768, 0.8768, 0], ["In", "2a", 0, 0, 0]], "relaxed_in": "r²SCAN", "starting_structure": "a calculated one from the Alexandria database"}, "ground_state": {"method": "r²SCAN", "program": "dft", "energy_above_hull_meV_per_atom": 0, "magnetic_order": "none"}, "notes_on_the_results": {"notes": ["Its heat of solution on Cu is −1.14 eV, counted from fcc Al (space group Fm-3m), so dissolving it gives off heat. That is for the growth of the host that favours the solute most, with a chemical potential, counted from the element at 0 K, of −0.03 eV for Cu, in equilibrium with solid CaPd₂ from the Materials Project, solid CaPd₃In₂ from our own calculations and solid Pd₂CuIn from OQMD. The heat would be −0.93 eV on In, −0.59 eV on Pd1, −0.31 eV on Pd2 and −0.12 eV on Ca, in the growth that favours each. So those differences needn't be site preferences. The Al prefers the site of Cu to that of In by 0.30 eV where the host is grown poorest in Cu, the site of Cu to that of In by 0.19 eV where it is poorest in In or Ca, and the site of Cu to that of In by 0.32 eV where it is poorest in Pd. At saturation the heat on Cu is 0.37 eV, with chemical potentials, counted from the elements at 0 K, of −1.49 eV for Al and 0.00 eV for Cu, in equilibrium with solid CaPd₃In₂ from our own calculations, solid Pd₂CuAl from OQMD and solid Ca₂Pd₃Cu from Alexandria. That heat depends on how stable solid CaPd₃In₂, solid Pd₂CuAl and solid Ca₂Pd₃Cu really are, for which only a predicted structure was used. The higher the heat at saturation, the less dissolves.", "With the Al on Cu, relaxing moves the nearest atoms: 6 Pd by 0.06 Å inwards on average; 3 Ca by 0.14 Å outwards. The Al ends 0.04 Å off the site, and as nearest neighbours has 6 Pd at 2.49 Å and 3 Ca at 2.88 to 2.98 Å. By the cell's stress and the host's bulk modulus, each atom of Al would swell the crystal by 3.3 Å³, or 19% of a mean atom's volume. This state has no moments, and no run started with one on the solute.", "On In the Al would change the volume by −6.6 Å³, and has 8 Pd at 2.74 Å. On Pd1 it would change the volume by +1.5 Å³, and has 4 Cu at 2.47 Å, 4 Pd at 2.70 Å and 4 Ca at 3.17 Å. On Pd2 it would change the volume by +1.4 Å³, and has 2 Cu at 2.49 Å, 4 Pd at 2.69 to 2.90 Å and 2 In at 2.92 Å. On Ca it would change the volume by −6.4 Å³, ends 0.74 Å off the site, and has 5 Pd at 2.55 to 2.78 Å and 3 Cu at 2.55 to 2.67 Å.", "No site between the atoms was calculated. Each cell was relaxed again after the Al had been pushed 0.3 Å off its place, so that no symmetry could hold it. That lowered the cell's energy by 0.09 eV for the lone Al on Ca, and the results above are for that form. A lower form may still have been missed. Zero-point motion and the entropy of vibrations are left out."]}, "run_times": {"this_property": ["Choice of a supercell: 3 s on 16 vCPUs (AMD EPYC).", "r²SCAN single point, 15 runs: from 31 s (20 atoms, 450 k-points) to 6.6 min (60 atoms, 150 k-points) on 16 vCPUs, summing to 42 min.", "r²SCAN relaxation in a fixed cell, 16 runs (60 atoms, 3×3×3 k-mesh): from 29 s (4 steps) to 3.6 min (5 steps) on 16 vCPUs, summing to 33 min.", "Together these used 20 vCPU-hours.", "Its runs, timed or not, include those on the perfect crystal, but not any shared ones behind its elements' energies and its competing phases."]}}